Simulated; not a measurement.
{"formula": "Sr3SiP4", "space_group": "Pnma", "property": "band gap", "method": {"name": "HSE06, without phonons or spin–orbit coupling, but for the values that name the coupling", "program": "dft", "known_error": "In our tests on 150 semiconductors to which it gave 1 to 4 eV, HSE06 missed the measured gap by 0.3 eV on average, and was up to about 1 eV too narrow in ionic ones."}, "notes": ["HSE06's band edges were sought on its k-mesh, at points where the ground state's bands lie at or near their edges, and where its own levels pointed to a narrower gap. So a place that symmetry doesn't fix is usually taken from those bands, and is only rough.", "Coordinates of k are in the reciprocal axes of the conventional cell."], "structure": {"cell": {"a": 8.101, "b": 10.204, "c": 9.522}, "sites": [["Sr", "4c", 0.1668, 0.25, 0.0823], ["Sr", "8d", 0.0408, 0.5482, 0.3106], ["Si", "4c", 0.2705, 0.25, 0.5473], ["P", "4c", 0.0496, 0.25, 0.4073], ["P", "4c", 0.2065, 0.25, 0.7695], ["P", "8d", 0.1247, 0.5461, 0.9676]], "relaxed_in": "r²SCAN", "starting_structure": "a calculated one from the Alexandria database"}, "values": {"band_gap_eV": 1.95, "gap_type": "indirect, but nearly direct", "valence_top_at": "Γ", "conduction_bottom_at": "near k = (0, 0.22, 0.36)", "least_direct_gap_eV": 1.97, "least_direct_gap_at": "Γ", "band_gap_with_spin_orbit_eV": 1.95}, "ground_state": {"method": "r²SCAN", "program": "dft", "energy_above_hull_meV_per_atom": 60, "band_gap_eV": 1.58, "magnetic_order": "none"}, "notes_on_the_results": {"notes": ["At their nearest, the two edges' k-points lie 0.27 Å⁻¹ apart.", "Spin–orbit coupling doesn't change the gap in r²SCAN on this structure, and so is taken not to change HSE06's."]}, "run_times": {"this_property": ["HSE06 single point with band energies (32 atoms, 3×3×3 k-mesh, bands at 10 k-points): 44 s on 32 vCPUs (AMD EPYC).", "r²SCAN+SOC single point with band energies (32 atoms, 3×3×3 k-mesh, with a search for the band edges over many further k-points): 42 s on 16 vCPUs (AMD EPYC).", "Together these used 35 vCPU-minutes.", "Of these, the runs added for a study of the band edges with spin–orbit coupling (methods run: r²SCAN+SOC) used 11 vCPU-minutes.", "A calculation may also rest on runs that weren't added for it."]}}